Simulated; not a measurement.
{"material": "amorphous In₄₉Sn₃₉Si₁₂ oxide", "nominal_atomic_percent": {"In": 17.79, "O": 63.7, "Si": 4.36, "Sn": 14.16}, "how_its_cells_were_made": "The learned potential PET-MAD-S 1.6 cooled 6 melts of about 101 atoms (starting temperature 3600 to 4000 K) at 78 to 87 K/ps, with its pressure corrected to DFT's, to 45% of their starting temperature, and then to 300 K in a few ps. VASP, in r²SCAN+rVV10 without spin, then relaxed each glass's atoms and volume at 0 K. Springs kept the hot anions from pairing. So fast a quench leaves more disorder than a real glass has, and the composition may really crystallise or unmix.", "cell": "Number 4 of 6. One cell's values scatter about the glass's.", "atoms_in_the_cell": {"In": 18, "O": 65, "Si": 5, "Sn": 14}, "structure": {"method": "A learned potential's quench, last relaxed in r²SCAN+rVV10 by our DFT code.", "cubic_cell_side_angstrom": 11.039, "positions_angstrom": {"In": [[7.17, 8.32, 2.09], [4.46, 1.24, 9.82], [7.43, 1.35, 7.46], [9.8, 1.81, 9.8], [1.46, 1.7, 7.75], [0.47, 7.61, 6.43], [6.93, 3.23, 10.43], [1.62, 4.87, 7.56], [4.03, 5.17, 10.21], [4.69, 3.49, 7.4], [9.18, 4.96, 7.93], [8.79, 0.23, 1.73], [9.78, 5.43, 4.69], [4.21, 3.12, 1.8], [1.73, 2.86, 4.71], [9.63, 3.41, 1.75], [3.56, 10.06, 6.98], [9.39, 1.27, 4.94]], "O": [[0.7, 7.85, 0.64], [6.14, 8.01, 9.61], [7.08, 8.32, 5.42], [4.77, 10.56, 8.56], [1.5, 0.93, 3.66], [10.36, 10.01, 1.53], [3.79, 3.25, 9.31], [5.46, 1.85, 0.58], [1.75, 0.4, 0.99], [0.21, 1.84, 5.8], [0.12, 5.07, 1.45], [0.57, 10.75, 7.43], [8.1, 9.65, 3.45], [2.78, 6.87, 2.98], [2.67, 0.71, 6.26], [5.5, 1.79, 6.29], [9.58, 8.61, 10.31], [6.96, 6.77, 0.76], [0.04, 10.99, 10.07], [1.96, 9.04, 5.47], [5.37, 4.54, 0.77], [5.79, 6.84, 7.32], [2.55, 9.7, 2.8], [10.98, 2.65, 0.3], [2.56, 3.28, 6.61], [0.58, 8.14, 8.5], [3.6, 8.17, 7.92], [8.95, 0.32, 8.54], [9.43, 1.74, 2.97], [4.51, 9.84, 5.19], [1.82, 5.64, 9.56], [8.09, 6.56, 8.87], [2.32, 9.57, 10.05], [6.02, 5.18, 9.35], [3.8, 1.03, 2.47], [9.29, 7.53, 1.5], [7.82, 10.89, 5.86], [10.32, 10.43, 4.71], [10.8, 5.48, 6.76], [2.36, 1.03, 9.55], [5.34, 9.25, 2.89], [8.52, 3.16, 8.72], [2.23, 6.55, 6.42], [10.2, 5.46, 9.9], [6.02, 3.5, 2.99], [10.27, 7.48, 4.67], [8.6, 4.64, 3.14], [3.82, 5.44, 7.82], [6.11, 2.13, 8.86], [2.59, 4.38, 0.75], [3.6, 7.3, 10.57], [4.48, 10.44, 0.15], [8.19, 4.56, 0.52], [8.09, 2.64, 5.75], [0.53, 3.3, 8.76], [0.55, 4.54, 4.1], [2.98, 3.77, 3.34], [6.34, 0.85, 3.55], [7.14, 10.22, 1.04], [8.21, 5.64, 6.06], [4.41, 7.12, 5.38], [6.52, 6.57, 3.42], [8.4, 1.86, 0.37], [5.67, 4.44, 5.69], [9.64, 8.66, 7.03]], "Si": [[6.46, 6.65, 8.8], [10.31, 8.62, 0.79], [2.37, 0.2, 2.47], [3.82, 6.84, 6.94], [1.62, 10.98, 10.49]], "Sn": [[3.48, 8.43, 3.99], [10.23, 9.75, 8.61], [1.06, 10.88, 5.41], [6.87, 5.13, 2.07], [5.48, 0.09, 1.73], [0.74, 4.32, 10.66], [6.43, 6.35, 5.44], [8.76, 6.49, 10.83], [1.78, 5.25, 2.59], [6.37, 10.13, 4.61], [1.69, 7.63, 10.02], [9.0, 8.97, 5.18], [4.47, 8.99, 9.82], [6.34, 2.72, 4.75]]}}, "density": {"method": "The volume that VASP's r²SCAN+rVV10 gave after the learned potential's quench.", "known_error": "It was 4% from the measured density (root mean square) in 45 oxide glasses and dense films.", "g_per_cm3": 6.06}, "thermal_conductivity": {"method": "Calculated by the harmonic theory of Allen and Feldman, in r²SCAN+rVV10 without spin, by our plane-wave PAW DFT code. That relaxed the cell's atoms again at its volume, to 0.003 eV/Å, and found its force constants by perturbation theory, at 500 eV and Γ. They were interpolated to 4×4×4 wavevectors, with the long-ranged forces of the Born charges. A mode's diffusivity sums its couplings to the others by the heat flux, and we gave that sum's delta function a Gaussian's standard deviation of 1.1 meV, which is four spacings of the lower half of the modes. The modes have Bose–Einstein statistics, and the structure is frozen at every temperature. Anharmonicity, the long free paths of sound waves, any electrons' heat and a film's interfaces are left out.", "known_error": "It usually reads low, and it failed its check on films. For about 55 bulk oxide glasses at room temperature, it gave a median 0.8 of the measured value, and 0.65 to 1.1 for eight in ten. About a quarter of those were measured as diffusivities, which we multiplied by our own heat capacities. For 19 oxide and nitride films the median was 0.8 too, but that range was 0.5 to 1.6, and it predicted the changes between one laboratory's films no better than assuming none. In–Zn and In–Ga–Zn oxides read 0.45 to 0.75, and no oxide of Hf or Zr could be checked. Other temperatures are nearly unchecked, and the cold values can be much lower still, as Si₃N₄'s was at 100 K.", "at_300_k_w_per_m_k": 0.695, "along_x_y_and_z_at_300_k_w_per_m_k": [0.667, 0.709, 0.707], "by_temperature_w_per_m_k": {"100 K": 0.385, "150 K": 0.508, "200 K": 0.594, "250 K": 0.653, "300 K": 0.695, "400 K": 0.745, "500 K": 0.772, "600 K": 0.789}}, "dielectric_response": {"method": "Perturbation theory in r²SCAN+rVV10 by our DFT code, on a shifted 2×2×2 mesh, with the ions' part from the harmonic modes at Γ. One soft mode can dominate that part in a cell.", "known_error": "These weren't themselves checked against measurements. In 356 oxide cells both constants were a median 2% above those of a method in VASP, whose static constant erred by about 25% against measured oxides. That one was 1.6 to 1.8 times too high for five of nine films with much La or Zr, and only 0.4 to 0.6 of the four highest measured constants, those of Nb₂O₅, SrTa₂O₆, LaLuO₃ and a bismuth borate.", "electronic_dielectric_constant": 3.93, "static_dielectric_constant": 12.2, "mean_born_charges_e": {"In": 3.24, "O": -2.02, "Si": 3.42, "Sn": 4.0}}, "run_times": ["r²SCAN+rVV10 relaxation, perturbation theory with a field and Allen–Feldman sums in our DFT code (102 atoms): 594 s on 16 vCPUs (AMD EPYC)."]}